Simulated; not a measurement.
{"fragment": "CH3", "formula": "CH3", "covered_by": "C*, 15 in the cell, or 11.0 a nm²", "face": "γ-TiAl(110)", "about": "Part of a network of reactions for the thermal atomic layer deposition of TiAl on itself. The slab was cut from the crystal at rev-vdW-DF2's lattice (a = 2.808, c = 4.064 Å), and is 8.4 Å thick, with its lowest 57% of atoms held and Al outermost. Its indices are those of the usual four-atom cell, whose a is √2 times that one. In rev-vdW-DF2 it had the lowest surface energy, by only 1 to 3%, of 8 endings of 5 low-index faces that aren't polar, each in its smallest cell, at chemical potentials midway between those of the film's equilibria with its two neighbouring solids. In rev-vdW-DF2's tests of this slab with Cl, CO and an adatom, a finer k-mesh than the energies' moved an energy of adsorption by up to 0.02 eV (1.3%), a wider cell (where the site was the same) by 0.02 eV (1.4%), and more held layers by 0.09 eV (6.0%), where the percentages are of those energies' mean size. The film is taken to be this form of the crystal, though it may grow in another, or be amorphous. The clean slab has no moment in rev-vdW-DF2, but r²SCAN+rVV10 has a magnetic state that is 5 meV an atom lower, which isn't used.", "method": "Plane-wave PAW DFT in our DFT code. rev-vdW-DF2 made the structures and vibrations, from starts that learned potentials proposed, and r²SCAN+rVV10, optB88-vdW and RPBE are single points on those structures. optB88-vdW is close kin to rev-vdW-DF2, so their agreement shows little. RPBE has no dispersion, so it binds large fragments too weakly, to the slab and to each other. A star marks what is adsorbed. Energies are electronic, with no zero-point energy unless they say so. PET-MAD ran with D3 dispersion. The slab is Al48Ti36, with its lowest 48 atoms held, in a cell of 1.37 nm² by 25 Å, with a dipole correction. Its k-mesh is 2×2 shifted for structures and 3×3 for energies, which are extrapolated from a Gaussian smearing of 0.2 eV. Each energy had a search for lower electronic states. rev-vdW-DF2's also tested for a magnet, and the other methods have spin only where it found one. In a bond or a structure the slab's atoms are marked (s) and the layer's (l), and z is from the slab's highest atom under the layer alone. Atoms count as bonded within 1.22 times the sum of their covalent radii plus 0.1 Å, and hollows of different stacking aren't told apart. Wavenumbers are with the slab held still, so by the reduced mass the stretch of a bond to one of its atoms is too low, by up to about half where that atom is much the lighter. The layer is held still too, so the stretch of a heavy atom's bond to one of its light atoms can be several times too low. The layer's copies are spectators, and whatever the equation names is added to them. Every structure has that same count, which stay whole on the slab but are arranged anew, and its energy is taken against the layer alone, as its own search arranged it, which needn't be the lowest way. What is added can squeeze the spectators into the rest of a small cell, which can cost more than on a wide face at this coverage. Only a metal atom that is added, bare or in a complex, may bond to spectators, and not if one of its ligands is their like. Any other bond to one counts as another species, and so as another step. Whether such a layer would form, or last at a process's temperature, isn't tested here.", "the_layer_alone_in_rev-vdW-DF2": {"copies_by_their_bonds": {"C to 3 Al and 2 Ti": 5, "C to 2 Al and 2 Ti": 4, "C to 2 Al and 4 Ti": 3, "C to 4 Al and 1 Ti": 1, "C to 3 Al and 3 Ti": 1, "C to 3 Al and 1 Ti": 1}, "copies_under_a_slab_atom": 8, "it_rebuilds_the_face": "It moves atoms of the slab by up to about 1.7 Å."}, "known_errors": ["Against 9 binding energies of H, O and small molecules on Ru, Rh and Ir, derived from measurements, the mean absolute error was 0.33 eV (29% of the mean size) in rev-vdW-DF2, 0.49 (43%) in r²SCAN+rVV10, 0.33 (29%) in optB88-vdW and 0.29 (25%) in RPBE. In rev-vdW-DF2, all of them were too strong. RPBE's error is mostly that of NH₃ and two alkanes, which it binds too weakly or not at all. In rev-vdW-DF2, 7 differences between them of over 0.2 eV (0.61 on average) were 25% off, and 100% had the right sign. So rev-vdW-DF2 missed our pass mark (0.2 eV and 25%, with differences under 50% off and 85% right in sign). Trends between faces are barely tested. No measured case had a halogen, a precursor or a large ligand, or was on Mo or a compound.", "That check is of clean faces. Among spectators only two values were checked, water's binding among O on Ru and CO's barrier to burning among O on Rh (with 0.44 of a layer, against the measured 0.5), and the mean absolute error was 0.18 eV (20% of the mean size) in rev-vdW-DF2, 0.33 (37%) in r²SCAN+rVV10, 0.18 (21%) in optB88-vdW and 0.27 (30%) in RPBE. These are too few for a pass.", "A lower arrangement may exist. A fragment that is no step's reactant has seldom had such a start.", "Of 161 random states and tops on covered faces, a search twice as long from another seed found one lower by over 0.1 eV for 29 (18%), by 1.12 eV at most, and only a higher one for 25. It found one for 1 of the 2 that had none.", "In 14 random cases with no spin in the narrower cells, VASP's r²SCAN+rVV10 gave the saddles' heights over their two ends within 0.008 eV of this program's on average (1.0% of their mean size), and 0.04 eV at worst."], "search": "The learned potential PET-MAD relaxed 124 starts, and then 64 changes to the lowest. Some were set aside, as two spectators came within bonding distance (48 starts); one of the slab's atoms left its site (8 starts); it bonded to a spectator (1 start). Another learned potential relaxed the lowest again. DFT relaxed 4 of the proposed structures.", "reaction": "CH3(g) → CH3*", "its_energy_eV": {"covered": {"r²SCAN+rVV10": -2.95, "optB88-vdW": -3.02, "RPBE": -2.66, "signs": "agree"}, "clean": {"rev-vdW-DF2": -1.87, "r²SCAN+rVV10": -1.69, "optB88-vdW": -1.89, "RPBE": -1.57}}, "rise_from_the_clean_face_eV": {"r²SCAN+rVV10": -1.26, "RPBE": -1.09, "signs": "agree"}, "in_rev-vdW-DF2": {"bonded": "C to 1 Al", "bonded_on_the_clean_face": "C to 1 Al", "bonds_to_the_slab_Å": {"C1–Al(s)": [1.97]}, "own_bonds_Å": {"C1–H2": 1.1, "C1–H3": 1.1, "C1–H4": 1.1}, "bader_charge_e": "not given, as its basins were doubtful", "work_function_eV": {"the_layer_alone": 4.01, "with_it": 4.12}, "to_the_nearest_spectators_Å": ["C1–C(l) 3.45", "C1–C(l) 3.48", "C1–C(l) 3.54"], "structure_Å": "C1 0.00 0.00 1.09; H2 -0.58 0.81 1.55; H3 -0.27 -0.94 1.60; H4 1.07 0.19 1.29; Al(s) -0.33 -0.14 -0.85; C(l) -2.38 -0.77 -1.30; C(l) 0.82 -1.33 -2.02; C(l) -0.32 1.65 -2.03"}, "notes_on_the_results": {"doubts": ["CH3*, with the layer, moves an atom of the slab by about 2.16 Å, so it doesn't simply lie on the face as that was cut."]}, "run_times": ["a search for a fragment's layers with the learned potential PET-MAD (102 atoms): 3,092 s on 16 vCPUs (AMD EPYC).", "anneals by molecular dynamics, and relaxations with a learned potential, and not DFT (99 atoms): 102 s on one shared H100.", "relaxations with a learned potential, and not DFT, 2 runs (99 to 103 atoms): 2 to 3 s each on one shared H100.", "rev-vdW-DF2 relaxation of a slab in our DFT code, 9 runs (99 to 103 atoms): 84 to 307 s each on 16 vCPUs (AMD EPYC, Intel Xeon).", "rev-vdW-DF2 single point on a slab in our DFT code, with a search for lower electronic states, 6 runs (99 to 103 atoms): 38 to 565 s each on 16 vCPUs (AMD EPYC, Intel Xeon).", "a search for a fragment's poses with the learned potential PET-MAD (88 atoms): 101 s on 16 vCPUs (AMD EPYC).", "a search for a fragment's poses among spectators with the learned potential PET-MAD (103 atoms): 849 s on 16 vCPUs (AMD EPYC).", "r²SCAN+rVV10 single point on a slab in our DFT code, with a search for lower electronic states, 3 runs (99 to 103 atoms): 162 to 414 s each on 16 vCPUs (AMD EPYC, Intel Xeon).", "optB88-vdW single point on a slab in our DFT code, with a search for lower electronic states, 3 runs (99 to 103 atoms): 56 to 216 s each on 16 vCPUs (AMD EPYC, Intel Xeon).", "RPBE single point on a slab in our DFT code, with a search for lower electronic states, 3 runs (99 to 103 atoms): 60 to 83 s each on 16 vCPUs (AMD EPYC, Intel Xeon).", "rev-vdW-DF2 force constants of an adsorbate by finite differences in our DFT code (103 atoms): 376 s on 16 vCPUs (AMD EPYC)."]}